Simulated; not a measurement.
{"formula": "CsCo2Se3", "space_group": "Cmcm", "property": "Bader charges", "method": {"name": "r²SCAN+rVV10, with Bader's analysis of the density", "program": "our DFT code", "known_error": "In our tests on over 100 crystals, our DFT code's and VASP's mean charges of an element differed by 0.01 e in the median, and by about 0.3 e at most, in perchlorates, where our DFT code's match a calculation with all the electrons."}, "notes": ["Sites are numbered by element in the order of the structure's list, and are given only where an element's atoms differ by 0.05 e or more.", "A Bader charge is not an oxidation state: in a salt it's usually smaller, and in an alloy it also counts how the atoms share the space.", "Our own script averages the atoms' charges, and gives any maximum of the density on a bond between two like atoms of a non-metal or metalloid to those atoms.", "Electrons between the atoms, as in an electride, count as an atom's unless the density has a maximum there.", "The remaining notes are on the crystal's structure and ground state.", "r²SCAN+rVV10 can give a metal moments that are too large, or that the real one lacks, and can choose the wrong order."], "caution": "The crystal's structure or ground state is in some doubt; see the notes after the results.", "structure": {"cell": {"a": 9.906, "b": 11.758, "c": 5.448}, "sites": [["Cs", "4c", 0, 0.1605, 0.25], ["Co", "8e", 0.3604, 0, 0], ["Se", "4c", 0, 0.6169, 0.25], ["Se", "8g", 0.2339, 0.8822, 0.25]], "relaxed_in": "r²SCAN+rVV10", "starting_structure": "a calculated one from the Open Quantum Materials Database"}, "values": {"mean_charges_e": {"Cs": 0.81, "Co": 0.64, "Se": -0.7}, "charges_of_unlike_sites_e": {"Se1": -0.61, "Se2": -0.74}, "mean_basin_volumes_Å3": {"Cs": 36.1, "Co": 12.7, "Se": 32.4}}, "ground_state": {"method": "r²SCAN+rVV10", "program": "our DFT code", "energy_above_hull_meV_per_atom": 37, "magnetic_order": "antiferromagnetic"}, "notes_on_the_results": {"notes": ["The remaining notes are on the crystal's structure and ground state.", "The ground state's bands, in r²SCAN+rVV10, touch or overlap only slightly, and that functional can close a real gap."]}, "run_times": {"this_property": ["Our DFT code, r²SCAN+rVV10 single point with Bader charges (12 atoms, 360 k-points, spin-polarised): 3.8 min on 16 vCPUs (Intel Xeon)."]}}